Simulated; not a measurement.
{"formula": "FeBr3", "space_group": "R-3", "property": "infrared spectrum", "method": {"name": "r²SCAN+U+rVV10 (U = 2.5 eV on Fe), from the harmonic vibrations at Γ and the Born charges, with those charges from Berry phases, and with the electronic permittivity in HSE06", "program": "dft", "known_error": "In our tests of r²SCAN on 200 measured infrared and Raman lines of 41 crystals, half of the frequencies were within 1.6% and nine in ten within 7%, soft ones worst, but no intensity was compared with a measurement; none of those tests was on a magnet."}, "notes": ["In our tests HSE06's electronic permittivity was 5% below the measured one in MnO, and 7 to 25% below PBEsol+U's in four oxides.", "By symmetry, the optical modes are 4Ag + 4Eg, seen in Raman spectra alone; and 3Au + 3Eu, seen in infrared spectra alone.", "Only a few kinds of bond are examined in naming a mode's motion, so it may also stretch others.", "The lines are at their harmonic, transverse frequencies. Stability away from Γ wasn't calculated. Intensities are areas, averaged over directions and for a mole of the formula as it's written. A relative one has the largest as 100, and is null where symmetry forbids the line. Brackets give the direction of the field that is absorbed. Only the main shares of the kinetic energy are given.", "The remaining notes are on the crystal's structure and ground state.", "In our tests on five chlorides and bromides, the gap in r²SCAN with a U was up to 1.5 eV too narrow.", "r²SCAN+U+rVV10 can choose the wrong magnetic order, or give one to a crystal that really has none."], "structure": {"cell": {"a": 6.43, "c": 18.416}, "sites": [["Fe", "6c", 0, 0, 0.1664], ["Br", "18f", 0.0009, 0.3529, 0.4202]], "relaxed_in": "r²SCAN+U+rVV10 (U = 2.5 eV on Fe)", "starting_structure": "a calculated one from the Materials Project"}, "values": {"infrared_active_lines": 6, "strongest_line_cm-1": 183, "its_intensity_km_per_mol": 550, "total_intensity_km_per_mol": 725, "highest_polar_longitudinal_frequency_cm-1": 269, "lines": [{"frequency_cm-1": 65, "symmetry": "Eg", "relative_intensity": null, "raman_active": true, "kinetic_energy": "Br 100%"}, {"frequency_cm-1": 77, "symmetry": "Au (∥ c)", "relative_intensity": 0, "raman_active": false, "kinetic_energy": "Br 96%"}, {"frequency_cm-1": 92, "symmetry": "Ag", "relative_intensity": null, "raman_active": true, "kinetic_energy": "Fe 51%, Br 49%"}, {"frequency_cm-1": 95, "symmetry": "Ag", "relative_intensity": null, "raman_active": true, "kinetic_energy": "Br 92%"}, {"frequency_cm-1": 98, "symmetry": "Eu (⊥ c)", "relative_intensity": 12, "raman_active": false, "kinetic_energy": "Br 85%, Fe 15%"}, {"frequency_cm-1": 116, "symmetry": "Eg", "relative_intensity": null, "raman_active": true, "kinetic_energy": "Br 95%"}, {"frequency_cm-1": 125, "symmetry": "Eg", "relative_intensity": null, "raman_active": true, "kinetic_energy": "Br 73%, Fe 27%"}, {"frequency_cm-1": 136, "symmetry": "Eu (⊥ c)", "relative_intensity": 9, "raman_active": false, "kinetic_energy": "Br 99%"}, {"frequency_cm-1": 173, "symmetry": "Ag", "relative_intensity": null, "raman_active": true, "kinetic_energy": "Br 95%"}, {"frequency_cm-1": 175, "symmetry": "Au (∥ c)", "relative_intensity": 0, "raman_active": false, "kinetic_energy": "Br 100%"}, {"frequency_cm-1": 178, "symmetry": "Ag", "relative_intensity": null, "raman_active": true, "kinetic_energy": "Br 64%, Fe 36%", "motion": "stretches Fe–Br"}, {"frequency_cm-1": 183, "symmetry": "Eu (⊥ c)", "relative_intensity": 100, "raman_active": false, "kinetic_energy": "Fe 65%, Br 35%", "motion": "stretches Fe–Br"}, {"frequency_cm-1": 229, "symmetry": "Eg", "relative_intensity": null, "raman_active": true, "kinetic_energy": "Fe 68%, Br 32%", "motion": "stretches Fe–Br"}, {"frequency_cm-1": 255, "symmetry": "Au (∥ c)", "relative_intensity": 11, "raman_active": false, "kinetic_energy": "Fe 77%, Br 23%", "motion": "stretches Fe–Br"}]}, "ground_state": {"method": "r²SCAN+U+rVV10", "program": "dft", "energy_above_hull_meV_per_atom": 0, "magnetic_order": "antiferromagnetic"}, "notes_on_the_results": {"notes": ["The Born charges, as means over directions and each element's atoms, are 3.10 for Fe and −1.03 for Br. A line's dipole needn't follow from the mean Born charges, since their principal values run from 1.67 to 3.81 for Fe and from −1.95 to −0.31 for Br."]}, "run_times": {"this_property": ["r²SCAN+U+rVV10 finite-difference Γ-point phonons with their ground state (16 atoms, 49 k-points, spin-polarised): 1.7 min on 16 vCPUs (AMD EPYC).", "r²SCAN+U+rVV10 single point with Berry-phase polarisation, 9 runs (16 atoms, 5×5×5 k-mesh, spin-polarised): 13 to 48 s each on 16 vCPUs (AMD EPYC), summing to 5.5 min.", "HSE06 single point (16 atoms, 16 k-points, spin-polarised): 39 s on 16 vCPUs (AMD EPYC).", "HSE06 DFPT permittivity and Born charges with their ground state (16 atoms, 16 k-points, further k-points of its own for the field's response, spin-polarised): 4.6 min on 32 vCPUs (AMD EPYC).", "Together these used 4.6 vCPU-hours."]}}